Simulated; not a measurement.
{"material": "ScIr₂ on Ge(110)", "family": "metallic compounds on silicon and germanium", "design": {"semiconductor": "Ge", "face": "(110)", "contact": "ScIr2"}, "name": "ScIr₂ on Ge(110)", "semiconductor": "Ge", "semiconductor_face": "(110)", "contact": "ScIr2", "contact_structure": "relaxed from COD 2310175", "contact_space_group": "Fd-3m", "spin": "none, so any magnetic order is left out", "terminating_element": null, "segregated_element": null, "method": "Periodic cells of alternating semiconductor and contact, each with two interfaces and its own orientation of the contact, which takes the strain. The learned potential PET-MAD chose each cell's endings and arrangement. Our DFT code then relaxed all but the semiconductor's middle in r²SCAN (PAW, 480 eV). A barrier joins r²SCAN's Fermi level to the bulk's HSE06 band edges through the electrostatic potential in that middle, with spin–orbit coupling in the valence edge. It and the interface energy are means of the cell's two interfaces. The interface energy is against the bulk semiconductor and the strained contact, whose strain energy is the learned potential's, at the chemical potentials given, which are in the middle of any range that is left free, and against the pure element for any added atoms. That with no reservoir has each cell at the potentials that favour it least, of those that the two crystals allow. A relaxation has settled once its forces are under 0.12 eV/Å and the next step promises under 0.03 eV, or once they are under 0.35 eV/Å and two steps have gained under 0.03 eV.", "check_against_measurements": {"summary": "This method failed its comparison with measurements on such contacts. Against published barriers of 12 compound contacts on Si and Ge, half of them sputtered nitrides and most with one reading, it was 0.30 eV off (root mean square). The difference between two contacts was 0.36 eV off, which is worse than the 0.26 eV of predicting none, and had the right sign in only 7 of 18 pairs that differ by 0.2 eV or more. Three of the nitrides, including the worst miss, had an amorphous layer at the interface, which the calculation lacks, but it fails without them too. SiGe and interface energies are unchecked. So these values are this method's, and aren't known to be a real contact's.", "properties": {}}, "known_limit": "In the comparison with measurements, six of the seven contacts on Ge whose electron barriers were calculated under 0.35 eV measure 0.49 to 0.60 eV. So a low calculated electron barrier on Ge, or a high one for holes, is probably not a real contact's.", "notes": ["every interface is clean and at 0 K; the search lets the outer 3 to 4 Å of each crystal mix, which for a reactive metal can take up most or all of the contact, as that may be only 11 Å thick", "the search is short and can miss the lowest arrangement, and the barriers have no image lowering or band bending", "the k-mesh is shifted to leave out the zone's centre, so states at a band's very edge aren't sampled; a negative barrier means that the Fermi level lies in the band, and its size is rough", "VASP supplied the band edges' small steps from the k-mesh to the true extrema, and the spin–orbit shift"], "caution": "Some of these results are doubtful; see the notes after them.", "electron_barrier_eV": 0.66, "hole_barrier_eV": -0.01, "hse06_band_gap_eV": 0.65, "interface_energy_J_per_m2": 0.22, "interface_energy_with_no_reservoir_J_per_m2": 0.3, "values_are": "means over the cells", "cells_without_a_result": 0, "barrier_standard_error_eV": 0.18, "barrier_standard_error_is": "from the difference between a cell's two interfaces", "chemical_potentials_against_the_elements_eV": {"Ge": 0.0, "Sc": -1.24, "Ir": -0.62}, "cells": [{"contact_face": "(110)", "contact_strains_percent": [-5.5, -5.5], "area_angstrom2": 68.3, "formula": "Ge78Ir35Sc18", "electron_barrier_eV": 0.66, "hole_barrier_eV": -0.01, "interface_energy_J_per_m2": 0.22, "rough_electron_barriers_at_the_semiconductors_upper_and_lower_faces_from_the_field_in_its_middle_eV": [0.84, 0.48], "k_mesh": [4, 4, 1], "largest_force_eV_per_angstrom": 0.098, "relaxation_settled": true, "thickest_mixed_layer_angstrom": 3.6, "contact_atoms": 53, "contact_atoms_over_3.6_angstrom_from_the_semiconductors": 24, "structure_from_the_learned_potential": {"lattice_angstrom": [[4.013, 5.676, 0.0], [-8.027, 5.676, 0.0], [-4.419, 0.137, 37.642]], "species": ["Ir", "Ir", "Ir", "Ir", "Sc", "Sc", "Sc", "Ir", "Ir", "Sc", "Ir", "Ir", "Ir", "Ir", "Ir", "Ir", "Ge", "Ge", "Ge", "Ge", "Ge", "Ge", "Sc", "Ge", "Ge", "Ge", "Ge", "Ge", "Ge", "Ge", "Ge", "Ge", "Ge", "Ge", "Ge", "Ge", "Ge", "Ge", "Ge", "Ge", "Ge", "Ge", "Ge", "Ge", "Ge", "Ge", "Ge", "Ge", "Ge", "Ge", "Ge", "Ge", "Ge", "Ge", "Ge", "Ge", "Ge", "Ge", "Ge", "Ge", "Ge", "Ge", "Ge", "Ge", "Ge", "Ge", "Ge", "Ge", "Ge", "Ge", "Ge", "Ge", "Ge", "Ge", "Ge", "Ge", "Ge", "Ge", "Ge", "Ge", "Ge", "Ge", "Ge", "Ge", "Ge", "Ge", "Ir", "Ge", "Ge", "Sc", "Ge", "Ir", "Ge", "Ir", "Ge", "Ge", "Ir", "Ge", "Ir", "Ge", "Ir", "Ge", "Ir", "Sc", "Sc", "Sc", "Sc", "Ir", "Ir", "Ir", "Ir", "Ir", "Ir", "Sc", "Sc", "Sc", "Sc", "Ir", "Ir", "Ir", "Ir", "Ir", "Ir", "Ir", "Ir", "Sc", "Sc", "Sc", "Sc", "Ir", "Ir"], "cartesian_positions_angstrom": [[-3.792, 7.042, -16.379], [0.255, 7.995, -16.355], [0.185, 4.067, -16.42], [-3.681, 10.929, -16.382], [-6.205, 7.57, -15.359], [-1.374, 1.808, -15.354], [-5.246, 4.622, -15.083], [2.266, 4.67, -15.142], [-1.786, 7.466, -14.968], [-2.194, 4.725, -14.926], [0.192, 5.937, -14.429], [-3.592, 9.228, -14.268], [-4.131, 6.651, -13.642], [0.182, 0.498, -13.648], [0.291, 3.37, -13.654], [-3.732, 2.749, -13.523], [-2.13, 7.878, -12.582], [2.701, 4.41, -12.618], [-1.543, 2.127, -12.523], [-6.093, 7.608, -12.413], [-0.702, 5.124, -12.268], [-3.268, 4.788, -12.24], [-6.116, 4.879, -12.064], [-1.867, 1.405, -10.135], [-4.082, 11.065, -10.14], [-2.05, 7.272, -10.044], [-0.004, 5.881, -10.035], [-6.096, 6.964, -9.982], [-3.949, 5.668, -9.969], [-0.006, 4.31, -8.095], [-1.958, 2.814, -8.085], [1.978, 2.831, -8.043], [-3.966, 4.231, -8.001], [-4.045, 9.923, -7.992], [-2.018, 8.579, -7.984], [-2.007, 7.095, -6.02], [-6.02, 7.095, -6.02], [2.007, 7.095, -6.02], [-4.013, 5.676, -6.02], [-8.027, 5.676, -6.02], [0.0, 5.676, -6.02], [-4.013, 4.257, -4.013], [-4.013, 9.932, -4.013], [0.0, 4.257, -4.013], [-2.007, 8.514, -4.013], [-6.02, 8.514, -4.013], [-2.007, 2.838, -4.013], [-2.007, 7.095, -2.007], [-6.02, 7.095, -2.007], [2.007, 7.095, -2.007], [-4.013, 5.676, -2.007], [-8.027, 5.676, -2.007], [0.0, 5.676, -2.007], [-4.013, 4.257, 0.0], [-4.013, 9.932, 0.0], [0.0, 4.257, 0.0], [-2.007, 8.514, 0.0], [-6.02, 8.514, 0.0], [-2.007, 2.838, 0.0], [-2.007, 7.095, 2.007], [-6.02, 7.095, 2.007], [2.007, 7.095, 2.007], [-4.013, 5.676, 2.007], [-8.027, 5.676, 2.007], [0.0, 5.676, 2.007], [-4.013, 4.257, 4.013], [-4.013, 9.932, 4.013], [0.0, 4.257, 4.013], [-2.007, 8.514, 4.013], [-6.02, 8.514, 4.013], [-2.007, 2.838, 4.013], [-2.007, 7.095, 6.02], [-6.02, 7.095, 6.02], [2.007, 7.095, 6.02], [-4.013, 5.676, 6.02], [-8.027, 5.676, 6.02], [0.0, 5.676, 6.02], [-1.93, 2.904, 7.869], [-4.04, 4.129, 7.903], [-2.132, 8.496, 8.004], [-5.997, 8.564, 8.093], [0.044, 4.383, 8.162], [-4.029, 10.079, 8.217], [-2.254, 6.603, 9.64], [1.753, 7.125, 9.773], [-4.099, 4.754, 10.241], [-0.068, 5.57, 10.302], [-5.852, 7.667, 10.476], [0.025, 0.449, 10.4], [-2.462, 9.428, 11.448], [-1.306, 3.677, 11.357], [-3.546, 2.73, 11.521], [1.824, 4.461, 11.458], [-3.852, 6.79, 11.666], [-1.396, 6.823, 12.075], [0.416, 2.259, 12.618], [3.756, 5.365, 12.846], [-4.038, 4.563, 13.114], [-0.136, 4.991, 13.15], [-4.349, 8.541, 13.296], [-2.253, 9.504, 14.187], [1.816, 6.416, 13.911], [-0.268, 7.692, 14.158], [-5.941, 6.366, 14.262], [-1.67, 3.417, 14.624], [-2.619, 6.445, 14.597], [1.59, 3.726, 14.78], [-0.536, 0.819, 15.755], [-4.218, 3.988, 15.823], [0.175, 5.688, 15.886], [-4.065, 8.654, 15.879], [-6.263, 7.483, 16.682], [-2.077, 4.938, 16.844], [-1.596, 7.687, 17.21], [2.354, 4.781, 17.498], [-6.579, 4.853, 17.171], [-2.62, 2.013, 17.256], [-0.191, 3.284, 17.044], [-4.09, 6.347, 17.068], [-0.196, 5.386, 18.566], [-4.436, 8.347, 18.599], [0.037, 1.24, 18.569], [-4.057, 4.168, 18.493], [1.89, 6.28, 19.73], [-2.223, 9.069, 19.618], [-5.705, 6.172, 19.973], [-1.663, 3.421, 19.789], [1.347, 3.385, 20.014], [-2.69, 6.235, 19.756], [-0.207, 7.626, 19.947], [-4.164, 10.493, 20.261]]}, "structure_relaxed_in_r2scan": {"lattice_angstrom": [[4.013, 5.676, 0.0], [-8.027, 5.676, 0.0], [-4.413, 0.219, 37.664]], "species": ["Ir", "Ir", "Ir", "Ir", "Sc", "Sc", "Sc", "Ir", "Ir", "Sc", "Ir", "Ir", "Ir", "Ir", "Ir", "Ir", "Ge", "Ge", "Ge", "Ge", "Ge", "Ge", "Sc", "Ge", "Ge", "Ge", "Ge", "Ge", "Ge", "Ge", "Ge", "Ge", "Ge", "Ge", "Ge", "Ge", "Ge", "Ge", "Ge", "Ge", "Ge", "Ge", "Ge", "Ge", "Ge", "Ge", "Ge", "Ge", "Ge", "Ge", "Ge", "Ge", "Ge", "Ge", "Ge", "Ge", "Ge", "Ge", "Ge", "Ge", "Ge", "Ge", "Ge", "Ge", "Ge", "Ge", "Ge", "Ge", "Ge", "Ge", "Ge", "Ge", "Ge", "Ge", "Ge", "Ge", "Ge", "Ge", "Ge", "Ge", "Ge", "Ge", "Ge", "Ge", "Ge", "Ge", "Ir", "Ge", "Ge", "Sc", "Ge", "Ir", "Ge", "Ir", "Ge", "Ge", "Ir", "Ge", "Ir", "Ge", "Ir", "Ge", "Ir", "Sc", "Sc", "Sc", "Sc", "Ir", "Ir", "Ir", "Ir", "Ir", "Ir", "Sc", "Sc", "Sc", "Sc", "Ir", "Ir", "Ir", "Ir", "Ir", "Ir", "Ir", "Ir", "Sc", "Sc", "Sc", "Sc", "Ir", "Ir"], "cartesian_positions_angstrom": [[-3.737, 6.978, -16.432], [0.211, 7.928, -16.367], [0.267, 4.033, -16.423], [-3.713, 10.848, -16.378], [-6.16, 7.559, -15.351], [-1.383, 1.796, -15.293], [-5.255, 4.579, -15.011], [2.278, 4.669, -15.011], [-1.832, 7.489, -14.91], [-2.218, 4.715, -14.884], [0.141, 5.912, -14.45], [-3.601, 9.283, -14.09], [-4.114, 6.672, -13.655], [0.221, 0.55, -13.633], [0.302, 3.363, -13.665], [-3.716, 2.701, -13.541], [-2.104, 7.953, -12.507], [2.72, 4.512, -12.454], [-1.525, 2.2, -12.485], [-6.012, 7.681, -12.4], [-0.718, 5.092, -12.256], [-3.326, 4.755, -12.26], [-6.151, 4.951, -11.987], [-1.873, 1.462, -10.107], [-4.085, 11.139, -10.067], [-2.025, 7.194, -10.019], [0.032, 5.84, -10.043], [-6.051, 7.019, -9.987], [-3.951, 5.645, -9.972], [0.0, 4.31, -8.077], [-1.963, 2.837, -8.052], [1.977, 2.832, -8.021], [-3.978, 4.232, -7.99], [-4.043, 9.913, -7.982], [-2.019, 8.569, -7.996], [-2.007, 7.095, -6.02], [-6.02, 7.095, -6.02], [2.007, 7.095, -6.02], [-4.013, 5.676, -6.02], [-8.027, 5.676, -6.02], [0.0, 5.676, -6.02], [-4.013, 4.257, -4.013], [-4.013, 9.932, -4.013], [0.0, 4.257, -4.013], [-2.007, 8.514, -4.013], [-6.02, 8.514, -4.013], [-2.007, 2.838, -4.013], [-2.007, 7.095, -2.007], [-6.02, 7.095, -2.007], [2.007, 7.095, -2.007], [-4.013, 5.676, -2.007], [-8.027, 5.676, -2.007], [0.0, 5.676, -2.007], [-4.013, 4.257, 0.0], [-4.013, 9.932, 0.0], [0.0, 4.257, 0.0], [-2.007, 8.514, 0.0], [-6.02, 8.514, 0.0], [-2.007, 2.838, 0.0], [-2.007, 7.095, 2.007], [-6.02, 7.095, 2.007], [2.007, 7.095, 2.007], [-4.013, 5.676, 2.007], [-8.027, 5.676, 2.007], [0.0, 5.676, 2.007], [-4.013, 4.257, 4.013], [-4.013, 9.932, 4.013], [0.0, 4.257, 4.013], [-2.007, 8.514, 4.013], [-6.02, 8.514, 4.013], [-2.007, 2.838, 4.013], [-2.007, 7.095, 6.02], [-6.02, 7.095, 6.02], [2.007, 7.095, 6.02], [-4.013, 5.676, 6.02], [-8.027, 5.676, 6.02], [0.0, 5.676, 6.02], [-1.912, 2.902, 7.871], [-4.031, 4.1, 7.874], [-2.138, 8.496, 7.998], [-6.014, 8.557, 8.1], [0.039, 4.402, 8.163], [-4.036, 10.074, 8.197], [-2.264, 6.59, 9.597], [1.787, 7.115, 9.767], [-4.062, 4.803, 10.212], [-0.064, 5.609, 10.312], [-5.904, 7.595, 10.464], [0.008, 0.398, 10.343], [-2.435, 9.465, 11.445], [-1.251, 3.633, 11.347], [-3.557, 2.75, 11.482], [1.758, 4.465, 11.505], [-3.832, 6.83, 11.657], [-1.402, 6.84, 12.037], [0.374, 2.184, 12.609], [3.718, 5.333, 12.827], [-3.973, 4.566, 13.123], [-0.182, 5.049, 13.173], [-4.356, 8.536, 13.293], [-2.255, 9.486, 14.204], [1.809, 6.422, 13.95], [-0.258, 7.748, 14.098], [-5.916, 6.358, 14.229], [-1.685, 3.441, 14.637], [-2.595, 6.464, 14.58], [1.562, 3.706, 14.74], [-0.518, 0.893, 15.728], [-4.246, 3.935, 15.895], [0.144, 5.728, 15.898], [-4.02, 8.666, 15.894], [-6.236, 7.512, 16.648], [-2.092, 4.904, 16.9], [-1.605, 7.674, 17.293], [2.386, 4.794, 17.468], [-6.556, 4.861, 17.187], [-2.617, 2.011, 17.295], [-0.141, 3.322, 17.081], [-4.1, 6.334, 17.052], [-0.177, 5.44, 18.587], [-4.367, 8.362, 18.593], [0.026, 1.242, 18.546], [-4.056, 4.201, 18.558], [1.908, 6.271, 19.76], [-2.195, 9.093, 19.727], [-5.681, 6.202, 19.991], [-1.626, 3.451, 19.784], [1.392, 3.412, 20.016], [-2.669, 6.25, 19.837], [-0.168, 7.648, 20.014], [-4.132, 10.516, 20.297]]}}], "notes_on_the_results": {"notes": ["at hole barriers under 0.02 eV the Fermi level is inside r²SCAN's own valence band, whose holes may hold the barrier up", "in its cell the two crystals have mixed, so the interface isn't abrupt: the barrier there is that of the mixed layer found, and not of the contact's own crystal and face, and the interface energy includes the heat of that reaction, as far as this thin cell and short search let it go", "the search could add or remove atoms at the chemical potentials given, as if from a reservoir, and the interface energy includes what that gained; had the two crystals been their only source, with pure elements left over, the same cells would give 0.30 J/m², or less if those elements reacted in turn"]}, "run_times": ["structure search with the learned potential PET-MAD (131 atoms): 595 s on 16 vCPUs (Intel Xeon).", "r²SCAN relaxation in our DFT code (131 atoms): 185 s on 16 vCPUs (AMD EPYC).", "r²SCAN single point in our DFT code (131 atoms): 1,167 s on 16 vCPUs (Intel Xeon)."]}